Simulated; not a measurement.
{"material": "Two layers of H-MoTe₂, parallel, under a vertical pressure of 0.5 GPa", "series": ["Two layers of H-MoTe₂, parallel: the vertical pressure changes"], "method": "Plane-wave PAW DFT in VASP, with static nuclei and a dipole correction, for a free-standing stack. It's relaxed in r²SCAN+rVV10 at 380 eV and 12×12 k-points, and again in each of rev-vdW-DF2, optB86b-vdW and LDA, on that method's own lattice. The lattice is the lone layer's. HSE06-D3(BJ) gives single points on the r²SCAN+rVV10 structures, at 350 eV and 9×9 k-points. Levels are generalised Kohn–Sham ones, on the mesh and the lines of symmetry, or for HSE06 on its mesh and at the main method's edges and valleys. Spin–orbit coupling is left out unless it's named, and starts with spin were tried in r²SCAN+rVV10. Each layer's type of structure is assumed, and it may never have been made in that form. The whole upper layer is shifted along the cell's long diagonal, and at each shift only its mean place in the plane is held. Each stacking keeps its symmetry, which in the hollows is threefold. Barriers and stresses are read from a Fourier series through those energies and slopes. The pressure is a constant force on the outermost atoms, whose work the energies include. Real bilayers switch by moving their walls, so the barrier gives no coercive field. The FFT grids are set by hand, so that compared runs share them, and VASP warns wherever one is under its accurate size.", "definitions": "In the eclipsed stacking the facing anions lie over each other, and the hollow ones are a third and two thirds of the cell's long diagonal from it. A stacking's letters are its planes' sites from the bottom, with capitals for the anions and a space between layers. Two layers are parallel if the sites run the same way from the first plane of each to its second. The binding energy is against the layers alone on the same lattice, per area of one interface, and a spacing is between the facing planes of atoms. The potential's step is the electrostatic potential in the vacuum above less that below, and so is positive where the dipole points up. An electron's vacuum level is that much higher below than above. The polarisation is the dipole per area, which is ε₀ times the step. The moved electrons are those that cross the middle of a gap as the layers are put together.", "known_errors": ["Against measurements, r²SCAN+rVV10's mean absolute error, as a share of their mean, is 16% for the steps of BN's and four dichalcogenides' parallel stacks of 2 to 6 layers (chiefly Wang et al., arXiv:2108.07659, and Cao et al., arXiv:2407.20303; 14 values, mostly too low; 18% in changes between like cases, with 13 of 16 the right way; mark met); 2.8% for a BN bilayer's steps up to 1.7 GPa (arXiv:2609.30491; 5 values, mostly too high; 13% in changes between like cases, with 10 of 10 the right way; mark met); 6% for the splittings at K between the layers of WSe₂ (2 values; 36% in changes between like cases, with 1 of 1 the right way; mark met); 7% for bilayers' shear modes (10 values, mostly too low; 29% in changes between like cases, with 4 of 4 the right way; mark met); 6% for their breathing modes (7 values, mostly too low; 48% in changes between like cases, with 5 of 5 the right way; mark met); 51% for a shear wall's width in WS₂ (Weston et al., arXiv:1911.12664, who don't define it; 1 value, too high; mark missed); 0.3% for hexagonal layers' lattice constants, against their bulk crystals' (11 values, mostly too high; 2.2% in changes between like cases, with 53 of 53 the right way; mark met); 1.6% for the distances between layers' middles, against their bulk crystals' (13 values, mostly too high; 3.4% in changes between like cases, with 67 of 67 the right way; mark met). The marks are our own, and were set beforehand.", "Barriers and binding energies weren't checked against measurements. In an early sample of these bilayers, the bridge's energy differs from the RPA's by 6% (40 cases, and 30% at worst) in r²SCAN+rVV10, and by 77% (40 cases, mostly above, and 124% at worst) in HSE06-D3(BJ). Neither the RPA nor HSE06-D3(BJ) has its own spacings, on which that energy depends steeply.", "The LDA has no long-range dispersion. Its binding energies in an early sample of bilayers differ from r²SCAN+rVV10's by 34% (144 cases, mostly below, and 50% at worst).", "In an early sample, Quantum ESPRESSO differs from VASP by 7% (47 cases, mostly below, and at worst −9.9 against +1.9 mV) in the step, and 11% (56 cases, mostly below, and 18% at worst) in the bridge's energy. Each such percentage is the sum of the differences' sizes over the sum of the values'. A later case can differ by more than the sample's worst.", "A Janus layer's own step differs between the codes through Quantum ESPRESSO's potentials, which were made for PBE. In one MoSSe layer its step is 11% under VASP's with PseudoDojo's and 5% over with SG15's, while harder potentials move VASP's by under 2%.", "Band edges and gaps weren't checked against measurements. These methods' gaps, HSE06's included, are usually under a free layer's quasiparticle gap."], "layers_from_the_bottom": [{"layer": "H-MoTe₂", "structure": "trigonal prismatic (H)", "r²SCAN+rVV10": {"own_lattice_constant_A": 3.536, "strain_percent": 0.0, "size_of_its_own_step_V": 0.0}}], "symmetry": "The two hollow stackings are each other's mirror images, with the same energy and opposite dipoles. So only the first is listed, and the bridge and the eclipsed stacking have no vertical dipole.", "lattice_constant_A": {"r²SCAN+rVV10": 3.536, "rev-vdW-DF2": 3.523, "optB86b-vdW": 3.518, "LDA": 3.465}, "stackings": {"first hollow": {"sites": "AbA BcB", "spacing_A": {"r²SCAN+rVV10": 3.486, "rev-vdW-DF2": 3.361, "optB86b-vdW": 3.366, "LDA": 3.257}, "potential's_step_mV": {"r²SCAN+rVV10": -60.3, "rev-vdW-DF2": -66.0, "optB86b-vdW": -64.5, "LDA": -77.9, "HSE06-D3(BJ)": -60.1}, "upward_force_left_on_the_upper_layer_eV_per_A_per_cell": {"HSE06-D3(BJ)": -0.218}, "electrons_moved_up_1e12_per_cm2": {"r²SCAN+rVV10": [1.82]}, "rise_of_the_mean_potential_at_the_atoms_between_the_layers_mV": {"r²SCAN+rVV10": -57.2, "rev-vdW-DF2": -62.0, "rev-vdW-DF2 with spin–orbit coupling": -62.7, "optB86b-vdW": -60.5, "LDA": -72.3, "HSE06": -57.6}, "shear_mode_of_rigid_layers_per_cm": {"r²SCAN+rVV10": 16.0, "optB86b-vdW": 17.7, "LDA": 19.9}, "breathing_mode_of_rigid_layers_per_cm": {"r²SCAN+rVV10": 26.0, "rev-vdW-DF2": 27.4, "optB86b-vdW": 27.2, "LDA": 28.4}, "gap_eV": {"r²SCAN+rVV10": 1.101, "rev-vdW-DF2": 0.949, "rev-vdW-DF2 with spin–orbit coupling": 0.896, "optB86b-vdW": 0.969, "LDA": 0.893, "HSE06": 1.454}, "valence_and_conduction_edges_against_the_vacuum_above_eV": {"r²SCAN+rVV10": [-5.058, -3.956], "rev-vdW-DF2": [-5.031, -4.082], "rev-vdW-DF2 with spin–orbit coupling": [-4.959, -4.063], "optB86b-vdW": [-4.998, -4.029], "LDA": [-5.02, -4.127], "HSE06": [-5.209, -3.756]}, "their_places": {"r²SCAN+rVV10": ["Γ, with 47% and 53% on the layers from the bottom", "K, with 100% and 0% on the layers from the bottom"], "rev-vdW-DF2 with spin–orbit coupling": ["K, with 2% and 98% on the layers from the bottom", "0.60 of the way from Γ to K, with 61% and 39% on the layers from the bottom"], "HSE06": ["K, with 1% and 99% on the layers from the bottom", "K, with 100% and 0% on the layers from the bottom"]}, "splitting_of_the_top_two_filled_levels_at_K_meV": {"r²SCAN+rVV10": 69.0, "rev-vdW-DF2": 78.0, "rev-vdW-DF2 with spin–orbit coupling": 81.0, "optB86b-vdW": 76.0, "LDA": 95.0, "HSE06": 70.0}}, "bridge": {"sites": "midway between the hollows", "energy_over_the_first_hollow_meV_per_cell": {"r²SCAN+rVV10": 22.86, "LDA": 32.23, "HSE06-D3(BJ)": 47.56}, "spacing_A": {"r²SCAN+rVV10": 3.617, "LDA": 3.435}, "upward_force_left_on_the_upper_layer_eV_per_A_per_cell": {"HSE06-D3(BJ)": -0.197}}, "eclipsed": {"sites": "AbA AbA", "energy_over_the_first_hollow_meV_per_cell": {"r²SCAN+rVV10": 106.09, "LDA": 116.83, "HSE06-D3(BJ)": 206.9}, "spacing_A": {"r²SCAN+rVV10": 4.16, "rev-vdW-DF2": 4.074, "optB86b-vdW": 4.075, "LDA": 4.08}, "upward_force_left_on_the_upper_layer_eV_per_A_per_cell": {"HSE06-D3(BJ)": -0.144}}}, "sliding_between_the_hollows": {"change_in_the_step_from_the_first_to_the_second_mV": {"r²SCAN+rVV10": 120.5, "rev-vdW-DF2": 131.9, "optB86b-vdW": 129.0, "LDA": 155.9, "HSE06-D3(BJ)": 120.3}, "half_the_change_in_polarisation_pC_per_m": {"r²SCAN+rVV10": 0.534, "rev-vdW-DF2": 0.584, "optB86b-vdW": 0.571, "LDA": 0.69, "HSE06-D3(BJ)": 0.532}, "methods_agree_on_that_change's_sign": "yes", "barrier_from_the_lower_hollow_meV_per_cell": {"r²SCAN+rVV10": 22.86, "LDA": 32.23}, "barrier_from_the_lower_hollow_meV_per_A2": {"r²SCAN+rVV10": 2.11, "LDA": 3.1}, "largest_shear_stress_out_of_the_lower_hollow_MPa": {"r²SCAN+rVV10": 522.0, "LDA": 791.0}}, "lone_wall_between_opposite_domains": {"model": "These are worked out from each method's sliding curve and the layer's stiffness, by the continuum Frenkel–Kontorova model of two flat sheets that share the strain, and not from a cell with a wall in it. A shear wall runs along the slip, and a tensile one across it. The width is the slip over its steepest gradient.", "layer's_C11_and_C12_N_per_m": {"r²SCAN+rVV10": [90.9, 20.8], "rev-vdW-DF2": [88.5, 19.6], "optB86b-vdW": [89.4, 19.7], "LDA": [96.5, 20.2]}, "shear_wall's_energy_eV_per_nm": {"r²SCAN+rVV10": 0.926, "optB86b-vdW": 1.008, "LDA": 1.156}, "shear_wall's_width_nm": {"r²SCAN+rVV10": 3.29, "optB86b-vdW": 2.98, "LDA": 2.77}, "tensile_wall's_energy_eV_per_nm": {"r²SCAN+rVV10": 1.491, "optB86b-vdW": 1.615, "LDA": 1.839}, "tensile_wall's_width_nm": {"r²SCAN+rVV10": 5.29, "optB86b-vdW": 4.77, "LDA": 4.41}}, "r²SCAN+rVV10_along_the_long_diagonal": {"shift_from_the_eclipsed_stacking_A": [0.0, 1.021, 2.042, 2.552, 3.062], "energy_meV_per_cell": [106.09, 66.49, 0.0, 13.01, 22.86], "spacing_A": [4.16, 3.884, 3.486, 3.557, 3.617], "potential's_step_mV": [0.0, -10.4, -60.3, -38.9, 0.0]}, "r²SCAN+rVV10_structure_in_the_first_hollow": {"cell_A": [[3.0624, -1.7681, 0.0], [3.0624, 1.7681, 0.0], [0.0, 0.0, 25.0]], "fractional_positions": {"Te": "0.0000 0.0000 0.2866; 0.0000 0.0000 0.4303; 0.3333 0.3333 0.5697; 0.3333 0.3333 0.7134", "Mo": "0.3333 0.3333 0.3584; 0.6667 0.6667 0.6416"}}, "run_times": ["r²SCAN+rVV10 relaxation in VASP, 7 runs (3 to 6 atoms): 48 to 340 s each on 8 vCPUs (AMD EPYC, Intel Xeon).", "r²SCAN+rVV10 relaxation in VASP, 4 runs (6 atoms): 192 to 454 s each on 16 vCPUs (AMD EPYC).", "r²SCAN+rVV10 single point and bands in VASP (6 atoms): 133 s on 16 vCPUs (AMD EPYC).", "r²SCAN+rVV10 single points in VASP (6 atoms): 417 s on 8 vCPUs (Intel Xeon).", "rev-vdW-DF2 relaxation in VASP, 9 runs (3 to 6 atoms): 41 to 365 s each on 8 vCPUs (AMD EPYC, Intel Xeon).", "rev-vdW-DF2 single point and bands in VASP (6 atoms): 94 s on 8 vCPUs (AMD EPYC).", "rev-vdW-DF2 single point and bands with spin–orbit coupling in VASP (6 atoms): 401 s on 16 vCPUs (AMD EPYC).", "rev-vdW-DF2 single points in VASP (6 atoms): 198 s on 8 vCPUs (AMD EPYC).", "optB86b-vdW relaxation in VASP, 9 runs (3 to 6 atoms): 31 to 349 s each on 8 vCPUs (AMD EPYC, Intel Xeon).", "optB86b-vdW single point and bands in VASP (6 atoms): 132 s on 8 vCPUs (AMD EPYC).", "optB86b-vdW single points in VASP (6 atoms): 227 s on 8 vCPUs (Intel Xeon).", "LDA relaxation in VASP, 9 runs (3 to 6 atoms): 18 to 291 s each on 8 vCPUs (AMD EPYC).", "LDA single point and bands in VASP (6 atoms): 86 s on 8 vCPUs (AMD EPYC).", "LDA single points in VASP (6 atoms): 158 s on 8 vCPUs (AMD EPYC).", "HSE06-D3(BJ) single point in VASP, 3 runs (6 atoms): 1,189 to 1,450 s each on 32 vCPUs (AMD EPYC, Intel Xeon).", "r²SCAN+rVV10 single points with spin in VASP (6 atoms): 573 s on 8 vCPUs (Intel Xeon).", "r²SCAN+rVV10 single points of the layers, together and alone, in VASP (6 atoms): 256 s on 8 vCPUs (AMD EPYC)."]}